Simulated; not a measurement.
{"formula": "AlI2Cl", "space_group": "Cm", "property": "Bader charges", "method": {"name": "r²SCAN+rVV10, with Bader's analysis of the density", "program": "our DFT code", "known_error": "In our tests on over 100 crystals, our DFT code's and VASP's mean charges of an element differed by 0.01 e in the median, and by about 0.3 e at most, in perchlorates, where our DFT code's match a calculation with all the electrons."}, "notes": ["A Bader charge is not an oxidation state: in a salt it's usually smaller, and in an alloy it also counts how the atoms share the space.", "Our own script averages the atoms' charges, and gives any maximum of the density on a bond between two like atoms of a non-metal or metalloid to those atoms.", "The values leave out spin–orbit coupling.", "The remaining notes are on the crystal's structure and ground state.", "The gap of a halide in r²SCAN+rVV10 is typically 25 to 35% too narrow, by our tests."], "structure": {"cell": {"a": 13.761, "b": 4.05, "c": 5.896, "beta": 116.76}, "sites": [["Al", "2a", 0, 0, 0], ["I", "2a", 0.1726, 0, 0.967], ["I", "2a", 0.5007, 0, 0.2931], ["Cl", "2a", 0.853, 0, 0.6642]], "relaxed_in": "r²SCAN+rVV10", "starting_structure": "a calculated one from the Alexandria database"}, "values": {"mean_charges_e": {"Al": 2.26, "I": -0.72, "Cl": -0.83}, "mean_basin_volumes_Å3": {"Al": 6.3, "I": 50.5, "Cl": 38.4}}, "ground_state": {"method": "r²SCAN+rVV10", "program": "our DFT code", "energy_above_hull_meV_per_atom": 55, "magnetic_order": "none"}, "run_times": {"this_property": ["Our DFT code, r²SCAN+rVV10 single point with Bader charges (4 atoms, 243 k-points): 36 s on 4 vCPUs (Intel Xeon)."]}}